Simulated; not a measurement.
{"formula": "TbRe2SiC", "space_group": "Cmcm", "property": "Bader charges", "method": {"name": "r²SCAN, with Bader's analysis of the density", "program": "our DFT code", "known_error": "In our tests on ten compounds of lanthanides with 4f in the core, our DFT code's charge on the lanthanide was 0.03 to 0.08 e higher than VASP's, and no other element's differed by more."}, "notes": ["A Bader charge is not an oxidation state: in a salt it's usually smaller, and in an alloy it also counts how the atoms share the space.", "Our own script averages the atoms' charges, and gives any maximum of the density on a bond between two like atoms of a non-metal or metalloid to those atoms.", "Electrons between the atoms, as in an electride, count as an atom's unless the density has a maximum there.", "The values leave out spin–orbit coupling.", "The remaining notes are on the crystal's structure and ground state.", "Tb is calculated as trivalent, with its 4f electrons held in the core, so their moment and levels are left out. Its PAW file is pslibrary's, regenerated with an added f projector that was set by agreement with VASP.", "The ground state's values with spin–orbit coupling are our DFT code's without it, plus the changes that VASP finds in r²SCAN, since our DFT code can't add it with our PAW files that hold 4f electrons in the core."], "values": {"mean_charges_e": {"Tb": 1.71, "Re": -0.1, "Si": -0.09, "C": -1.42}, "mean_basin_volumes_Å3": {"Tb": 15.6, "Re": 17.6, "Si": 13.6, "C": 13.1}}, "structure": {"cell": {"a": 3.945, "b": 10.841, "c": 7.258}, "sites": [["Tb", "4c", 0, 0.4575, 0.25], ["Re", "8f", 0, 0.174, 0.0613], ["Si", "4c", 0, 0.7349, 0.25], ["C", "4a", 0, 0, 0]], "relaxed_in": "r²SCAN", "starting_structure": "a calculated one from the Materials Project"}, "ground_state": {"method": "r²SCAN", "program": "our DFT code", "energy_above_hull_meV_per_atom": 0, "magnetic_order_without_4f_moments": "none"}, "run_times": {"this_property": ["Our DFT code, r²SCAN single point with Bader charges (10 atoms, 540 k-points): 37 s on 4 vCPUs (AMD EPYC)."]}}